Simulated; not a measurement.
{"formula": "LaSc3(BO3)4", "space_group": "R32", "property": "dielectric response", "method": {"name": "r²SCAN perturbation theory, at 0 K", "program": "dft", "known_error": "In our tests against measurements, in r²SCAN, electronic permittivities under 5, in transition metals' compounds, were typically 10% off (4 crystals)."}, "notes": ["The indices and the reflectance, at normal incidence, hold well below the gap and above the vibrations, and the polarisability is by Clausius and Mossotti's relation. A single permittivity is a mean over directions, and the single index and the reflectance follow from the mean electronic permittivity. The principal indices are listed lowest first, and the birefringence is their spread.", "Tensors have x along a and y in the plane of a and b, and a Born tensor is that of the atom at its site's listed position, with a row for each direction of the field. An element's sites are numbered in the structure's order.", "The listed frequencies are harmonic, at Γ and transverse, with each degenerate set given once. Stability away from Γ wasn't calculated.", "The remaining notes are on the crystal's structure and ground state.", "The gap in r²SCAN is typically 20 to 30% too narrow, by our tests."], "caution": "Some of these results are doubtful; see the notes after them.", "values": {"static_permittivity": null, "electronic_permittivity": 3.5, "ionic_permittivity": null, "refractive_index": 1.87, "principal_refractive_indices": [1.812, 1.899, 1.899], "birefringence": 0.087, "reflectance_below_the_gap": 0.092, "electronic_polarisability_Å3_per_formula_unit": 24.1, "static_permittivity_tensor": null, "electronic_permittivity_tensor": [[3.61, 0, 0], [0, 3.61, 0], [0, 0, 3.28]], "born_charges_e": [{"site": "La", "mean": 4.16, "tensor": [[4.18, 0, 0], [0, 4.18, 0], [0, 0, 4.14]]}, {"site": "Sc", "mean": 3.93, "tensor": [[3.83, 0, 0], [0, 3.83, 0.11], [0, 0.07, 4.13]]}, {"site": "B1", "mean": 2.49, "tensor": [[3.36, 0, 0], [0, 3.36, 0], [0, 0, 0.73]]}, {"site": "B2", "mean": 2.37, "tensor": [[3.03, 0, 0], [0, 3.22, 0.21], [0, 0.21, 0.87]]}, {"site": "O1", "mean": -2.12, "tensor": [[-3.1, 0, 0], [0, -1.61, -0.54], [0, -0.5, -1.66]]}, {"site": "O2", "mean": -2.12, "tensor": [[-3.0, 0, 0], [0, -1.74, -0.33], [0, -0.36, -1.64]]}, {"site": "O3", "mean": -2.13, "tensor": [[-2.2, -0.49, -0.72], [-0.53, -2.54, 0], [-0.67, 0.03, -1.66]]}], "infrared_active_frequencies_cm-1": [29, 76, 148, 162, 171, 180, 201, 227, 246, 246, 271, 276, 294, 329, 330, 369, 370, 382, 421, 580, 624, 627, 659, 696, 735, 740, 971, 1216, 1237, 1277, 1294], "permittivity_that_each_adds": null, "other_optical_frequencies_cm-1": [170, 298, 454, 624, 958, 985, 1243], "highest_polar_longitudinal_frequency_cm-1": 1415}, "measured": ["Measured on LaSc3(BO3)4 (phase not stated): refractive index 1.8272 (single crystal, at 1000 nm, along y).", "Measured on LaSc3(BO3)4 (phase not stated): refractive index 1.828 (single crystal, at 1000 nm, along x)."], "structure": {"cell": {"a": 9.836, "c": 7.971}, "sites": [["La", "3a", 0, 0, 0], ["Sc", "9d", 0.4513, 0, 0], ["B", "3b", 0, 0, 0.5], ["B", "9e", 0.5508, 0, 0.5], ["O", "9e", 0.1403, 0, 0.5], ["O", "9e", 0.4106, 0, 0.5], ["O", "18f", 0.0208, 0.8075, 0.1824]], "relaxed_in": "r²SCAN", "starting_structure": "a calculated one from the Materials Project"}, "ground_state": {"method": "r²SCAN", "program": "dft", "energy_above_hull_meV_per_atom": 0, "magnetic_order": "none"}, "notes_on_the_results": {"notes": ["The static permittivity is too unsure to count as a result. It rests on a polar vibration so soft, at 29 cm⁻¹, that a small error in the forces would change it by more than a fifth. As calculated, the static permittivity would be 13.6 in the plane of a and b and 25.4 along c, with a mean of 17.5. The polar vibrations' mean frequency, weighted by what each adds and taken over inverse squares, is only roughly 46 cm⁻¹.", "The lowest optical vibration's kinetic energy is 42% O, 41% La and 14% Sc, and the highest one's 74% B and 26% O."]}, "run_times": {"this_property": ["r²SCAN DFPT Γ-point phonons, permittivity and Born charges with their ground state (20 atoms, 54 k-points, 54-point k-mesh for the density and further k-points of its own for the field's response): 2.2 min on 16 vCPUs (Intel Xeon)."]}}